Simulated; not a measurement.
{"formula": "FeGe2", "space_group": "I4/mcm", "property": "magnetic moments under pressure", "method": {"name": "r²SCAN, from cells of slightly less and more volume with the shape and atoms relaxed, at 0 K", "program": "dft", "known_error": "In our tests of r²SCAN on three strongly magnetic metals, the net moment's fall with pressure was within 12% of the measured one in two of them, but three times too small in YFe₂, and in 29 crystals whose d ln m/d ln V was 1 or more, another meta-GGA found no magnetic order in half, and typically differed by a factor of two in the rest."}, "notes": ["The remaining notes are on the crystal's structure and ground state.", "r²SCAN puts the magnetic metals Cr, Fe and Co too low in energy beside many of their compounds, so one that has been made can seem unstable, most of all where that element is among its competing phases.", "r²SCAN can give a metal moments that are too large, or that the real one lacks, and can choose the wrong order."], "values": {"log_moment_slope_with_log_volume": 1.61, "hydrostatic_bulk_modulus_GPa": 116}, "structure": {"cell": {"a": 5.911, "c": 4.918}, "sites": [["Fe", "4a", 0, 0, 0.25], ["Ge", "8h", 0.1547, 0.6547, 0]], "relaxed_in": "r²SCAN", "starting_structure": "a calculated one from the Materials Project"}, "ground_state": {"method": "r²SCAN", "program": "dft", "energy_above_hull_meV_per_atom": 130, "magnetic_order": "antiferromagnetic"}, "notes_on_the_results": {"notes": ["With 2% less and more volume (steps of 0.02 in ln V), and the shape and atoms relaxed, in the same magnetic order, the pressure changes by +2.44 and −2.19 GPa, which is a bulk modulus of 116 GPa. Each 1% of volume changes a by 0.34% and c by 0.32%.", "The integral of the spin density's size, which is 0.80 μB per atom, changes by −3.24% when squeezed and by +3.20% when stretched, so d ln m/d ln V is 1.61."]}, "run_times": {"this_property": ["r²SCAN relaxation in a fixed cell, 5 runs (12 atoms, 490 k-points, spin-polarised): from 39 s (1 step) to 64 s (2 steps) on 16 vCPUs, summing to 4.4 min."]}}